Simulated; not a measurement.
{"formula": "YAlO3", "space_group": "Imma", "property": "phonon spectrum", "method": {"name": "harmonic phonons by finite displacements in r²SCAN", "program": "Our DFT code for the forces and phonopy 4.13 for the interpolation, with our own scripts for the force constants and sums", "known_error": "In our tests of r²SCAN, 11 of 136 crystals with a measured structure had an imaginary mode, and in 7 crystals whose lowest mode was at 20i to 73i cm⁻¹, VASP's lay within 9 cm⁻¹ of it."}, "notes": ["The force constants are from frozen waves at 5 distinct wavevectors, on a superlattice that is at least 10 Å across.", "The LO–TO splitting is from Born charges and ε∞ found by perturbation theory in our DFT code with r²SCAN.", "The optical frequencies at Γ are without the shift of the longitudinal modes.", "The zone's boundary is listed only where a wave doubles the cell.", "The dispersion's lines are in the reciprocal axes of the conventional cell, and run from Γ up to the wave that doubles the primitive cell. A point with * is interpolated, which is least sure for the lowest branches, and can make a real mode imaginary. At ζ = 0 the longitudinal modes have their shift for that direction.", "A negative frequency is an imaginary one.", "Wavevectors q are in the reciprocal axes of the conventional cell. After ≡ comes the shortest equivalent one.", "The remaining notes are on the crystal's structure and ground state.", "The gap in r²SCAN is typically 20 to 30% too narrow, by our tests."], "caution": "Some of these results are doubtful; see the notes after them.", "structure": {"cell": {"a": 5.203, "b": 7.416, "c": 5.243}, "sites": [["Y", "4e", 0, 0.25, 0.487], ["Al", "4a", 0, 0, 0], ["O", "4e", 0, 0.25, 0.9121], ["O", "8g", 0.25, 0.0483, 0.25]], "relaxed_in": "r²SCAN", "starting_structure": "a guess, made by putting other elements into another crystal's structure, and relaxing or resizing it with learned potentials"}, "values": {"has_imaginary_modes": true, "most_imaginary_frequency_cm-1": -127, "most_imaginary_at": "q = (0, 0, 1) ≡ (0, 1, 0)", "highest_frequency_cm-1": 803, "optical_frequencies_at_gamma_cm-1": [103, 123, 137, 186, 212, 217, 225, 261, 306, 363, 364, 421, 445, 447, 476, 484, 493, 495, 515, 519, 520, 531, 557, 641, 667, 724, 777], "highest_longitudinal_frequency_at_gamma_cm-1": 803, "frequencies_at_zone_boundary_cm-1": {"q = (0, 0, 1) ≡ (0, 1, 0)": [-127, 95, 130, 154, 189, 201, 205, 253, 263, 290, 309, 354, 358, 381, 398, 426, 435, 441, 452, 456, 524, 570, 586, 593, 600, 659, 666, 668, 702, 767], "q = (0, 1/2, 1/2)": [53, 130, 133, 134, 157, 170, 201, 218, 238, 278, 304, 306, 369, 388, 393, 429, 431, 482, 484, 486, 495, 497, 576, 600, 602, 609, 632, 646, 785, 785], "q = (1/2, 1/2, 0)": [99, 99, 130, 130, 181, 181, 223, 223, 269, 269, 360, 360, 383, 383, 419, 419, 438, 438, 482, 482, 523, 523, 585, 585, 592, 592, 636, 636, 774, 774], "q = (1/2, 0, 1/2)": [111, 129, 137, 137, 141, 196, 231, 257, 259, 342, 359, 364, 369, 372, 378, 405, 413, 431, 435, 470, 499, 558, 558, 580, 632, 664, 670, 703, 715, 732]}, "dispersion_cm-1": {"(ζ, 0, 0)": {"ζ = 0": [0, 0, 0, 103, 123, 186, 212, 217, 225, 251, 261, 323, 363, 364, 421, 447, 476, 484, 493, 495, 515, 519, 520, 531, 557, 584, 641, 724, 776, 777], "ζ = 1/2*": [87, 99, 145, 154, 164, 195, 221, 233, 274, 286, 289, 373, 384, 411, 417, 421, 424, 432, 468, 509, 512, 524, 542, 591, 614, 621, 625, 648, 762, 774], "ζ = 1": [-127, 95, 130, 154, 189, 201, 205, 253, 263, 290, 309, 354, 358, 381, 398, 426, 435, 441, 452, 456, 524, 570, 586, 593, 600, 659, 666, 668, 702, 767]}, "(0, ζ, 0)": {"ζ = 0": [0, 0, 0, 103, 123, 137, 186, 212, 217, 261, 292, 306, 363, 364, 445, 447, 476, 484, 493, 495, 508, 515, 520, 531, 557, 607, 667, 724, 746, 777], "ζ = 1/2*": [-110, 99, 136, 146, 155, 158, 203, 207, 235, 258, 308, 310, 390, 399, 407, 440, 441, 445, 473, 480, 520, 547, 552, 567, 569, 623, 663, 712, 724, 778], "ζ = 1": [-127, 95, 130, 154, 189, 201, 205, 253, 263, 290, 309, 354, 358, 381, 398, 426, 435, 441, 452, 456, 524, 570, 586, 593, 600, 659, 666, 668, 702, 767]}, "(0, 0, ζ)": {"ζ = 0": [0, 0, 0, 103, 123, 137, 186, 212, 217, 225, 306, 320, 363, 364, 421, 445, 456, 484, 490, 493, 515, 519, 520, 531, 557, 641, 667, 673, 777, 803], "ζ = 1/2*": [46, 118, 122, 137, 158, 184, 215, 229, 232, 271, 289, 340, 369, 371, 381, 424, 450, 464, 464, 500, 503, 505, 551, 599, 612, 617, 629, 666, 775, 788], "ζ = 1": [-127, 95, 130, 154, 189, 201, 205, 253, 263, 290, 309, 354, 358, 381, 398, 426, 435, 441, 452, 456, 524, 570, 586, 593, 600, 659, 666, 668, 702, 767]}}, "density_of_states": {"bin_width_cm-1": 50, "percent_of_modes": [0, 2, 10, 7, 7, 6, 6, 8, 10, 9, 8, 6, 9, 4, 2, 5, 0], "percent_imaginary": 0.6}, "mean_frequency_cm-1": null, "zero_point_energy_meV_per_atom": null, "vibrational_entropy_J_per_K_mol_atoms": null, "isochoric_heat_capacity_J_per_K_mol_atoms": null}, "ground_state": {"method": "r²SCAN", "program": "our DFT code", "energy_above_hull_meV_per_atom": 25, "magnetic_order": "none"}, "notes_on_the_results": {"notes": ["There are imaginary modes at 1 of the 5 wavevectors that were calculated. The lowest calculated mode is 127i cm⁻¹ at the zone-boundary point q = (0, 0, 1) ≡ (0, 1, 0). It has 54% of its kinetic energy on O and 46% on Y. O moves furthest. So the crystal would distort at 0 K, unless zero-point motion prevents it. Heat can make such a structure stable, which harmonic phonons can't show.", "The sums over the modes don't count as values, since they need every mode to be real. With every imaginary mode, which is 0.6% of all, taken as a real one of the same size, the sums over the zone give a mean frequency of 404 cm⁻¹, a zero-point energy of 75.1 meV per atom, and at 298 K an entropy of 16.3 and a heat capacity of 18.0 J/(K·mol of atoms).", "The remaining notes are on the crystal's structure and ground state.", "The crystal lies 25 meV per atom above another structure of this formula, one from the Materials Project in space group Pnma."]}, "run_times": {"this_property": ["Our DFT code, r²SCAN single point, 46 runs: from 7 s (10 atoms, 128 k-points) to 29 s (20 atoms, 64 k-points) on 4 vCPUs (AMD EPYC), summing to 15 min.", "Our DFT code, r²SCAN DFPT permittivity and Born charges with their ground state (10 atoms, 108 k-points, further k-points of its own for the field's response): 4 s on 16 vCPUs (AMD EPYC).", "phonopy, phonon spectrum and thermal properties from given force constants (10 atoms): 4 s on 4 vCPUs (AMD EPYC).", "phonopy, phonon density of states from given force constants (10 atoms): 3 s on 4 vCPUs (AMD EPYC).", "phonopy, phonon dispersion from given force constants (10 atoms): 2 s on 4 vCPUs (AMD EPYC).", "Together these used 62 vCPU-minutes."]}}